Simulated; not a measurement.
{"formula": "Am2Ti2O7", "space_group": "Cmc2_1", "property": "Bader charges", "method": {"name": "r²SCAN, with Bader's analysis of the density", "program": "our DFT code", "known_error": "In our tests on over 100 crystals, our DFT code's and VASP's mean charges of an element differed by 0.01 e in the median, and by about 0.3 e at most, in perchlorates, where our DFT code's match a calculation with all the electrons."}, "notes": ["Sites are numbered by element in the order of the structure's list, and are given only where an element's atoms differ by 0.05 e or more.", "A Bader charge is not an oxidation state: in a salt it's usually smaller, and in an alloy it also counts how the atoms share the space.", "Our own script averages the atoms' charges, and gives any maximum of the density on a bond between two like atoms of a non-metal or metalloid to those atoms.", "The values leave out spin–orbit coupling.", "The remaining notes are on the crystal's structure and ground state.", "Nearly all the compounds of Am from which the hull is built are copies of like elements' compounds, so a missing competing phase is likelier than usual.", "A partly filled 5f shell has several states in r²SCAN, and a calculation can end in one that is up to 0.1 eV per atom above the lowest, with another gap and another ranking of the magnetic orders. In our tests against measurement, r²SCAN bound trivalent americium too weakly, by about 0.8 eV for each Am atom, and tetravalent by 0.4. So it can make americium divalent where it really isn't.", "The ground state's moments on americium are the spins alone, without the orbital moments that spin–orbit coupling brings. In trivalent americium, the usual kind, the orbital moment cancels the spin, so americium may really have no moment.", "r²SCAN puts the filled 5f levels of americium too high and the empty ones too low, so the real gap may be much wider than r²SCAN's, as it was by 1.5 to 2 eV in our tests of three dioxides.", "The ground state's two gaps alone don't show whether spin–orbit coupling has inverted the bands.", "With spin–orbit coupling a gap in r²SCAN is usually too narrow, unless the bands are inverted, so it needn't be nearer the real one than the gap without.", "r²SCAN can choose the wrong magnetic order, or give one to a crystal that really has none."], "caution": "The crystal's structure or ground state is in some doubt; see the notes after the results.", "values": {"mean_charges_e": {"Am": 2.13, "Ti": 2.3, "O": -1.27}, "charges_of_unlike_sites_e": {"Am1": 2.11, "Am2": 2.16, "O1": -1.3, "O2": -1.28, "O3": -1.26, "O4": -1.23, "O5": -1.22, "O6": -1.28, "O7": -1.31}, "mean_basin_volumes_Å3": {"Am": 17.1, "Ti": 6.8, "O": 12.3}}, "structure": {"cell": {"a": 3.869, "b": 25.35, "c": 5.476}, "sites": [["Am", "4a", 0, 0.0527, 0.0852], ["Am", "4a", 0, 0.2056, 0.5], ["Ti", "4a", 0, 0.338, 0.5459], ["Ti", "4a", 0, 0.4397, 0.0754], ["O", "4a", 0, 0.0472, 0.6028], ["O", "4a", 0, 0.1532, 0.0881], ["O", "4a", 0, 0.2794, 0.763], ["O", "4a", 0, 0.2972, 0.2746], ["O", "4a", 0, 0.381, 0.8994], ["O", "4a", 0, 0.4096, 0.4046], ["O", "4a", 0, 0.4853, 0.7882]], "relaxed_in": "r²SCAN", "starting_structure": "a guess, made by putting other elements into another crystal's structure, with its cell estimated from like compounds, by learned potentials and a fit to DFT's volumes"}, "ground_state": {"method": "r²SCAN", "program": "our DFT code", "energy_above_hull_meV_per_atom": 0, "magnetic_order": "ferromagnetic", "kind_of_order_is_decided_in_this_method": false}, "notes_on_the_results": {"notes": ["The remaining notes are on the crystal's structure and ground state.", "The crystal's relaxation moved far from the starting structure.", "The magnetic order is undecided, since the lowest states are too close to rank with confidence.", "The gap depends on the order: in r²SCAN and on the same k-points, another state, with opposed spins and no net moment, has a gap that is 0.08 eV wider."]}, "run_times": {"this_property": ["Our DFT code, r²SCAN single point with Bader charges (22 atoms, 160 k-points, spin-polarised): 2.1 min on 16 vCPUs (Intel Xeon)."]}}